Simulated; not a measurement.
{"formula": "BiZr3F15", "space_group": "P-1", "property": "relaxed structure and formation energy", "method": {"name": "r²SCAN", "program": "dft", "known_error": "On oxides and halides in our tests, it missed measured formation enthalpies by 0.07 eV per atom and volumes by 1% on average. Its competing phases and elements may have used any of our builds. Put on one zero, their energies agreed within 0.13 meV per atom in nine of ten, but about one magnetic run in fifty ended in another state."}, "notes": ["A learned potential took the relaxation's first steps, and DFT finished it. No distortion of lower symmetry was looked for, except any that an order of spins or orbitals brings, so the crystal may be unstable against one.", "The values with spin–orbit coupling rest on a further run, with no atom moved. All the others leave it out. In our tests on four compounds of Pb, formation energies lay 0.12 eV per atom below measured enthalpies on average without the coupling, and 0.03 below with it.", "The hull is built from a list of measured and predicted phases of these elements, in the same method. Most of those were relaxed by a learned potential and then loosely by DFT, which in a few left the potential's cell as it was.", "In our tests the cohesive energies of 22 transition metals missed by 0.4 eV per atom on average, and a compound carries its elements' errors in proportion.", "Without spin–orbit coupling, which lowers free atoms of Tl, Pb, Bi and Po, the cohesive energy is too high.", "A label such as Bi1 counts that element's sites, in the structure's order.", "The formation energy is relative to rhombohedral Bi, ω-Zr (lower in r²SCAN than its usual form) and F₂ molecules.", "The relaxed crystal is itself among the listed phases, one from the Materials Project.", "Without spin–orbit coupling, the gap in r²SCAN of a compound of Pb, Bi or Po can be far wider than the real one, as it is in PbTe and Bi₂Te₃.", "With spin–orbit coupling a gap in r²SCAN is usually too narrow, so it needn't be nearer the real one than the gap without."], "caution": "Some of these results are doubtful; see the notes after them.", "values": {"formation_energy_eV_per_atom": -3.731, "energy_above_hull_meV_per_atom": 13, "cohesive_energy_eV_per_atom": 5.44, "band_gap_eV": 5.8, "gap_is_direct": false, "least_direct_gap_eV": 5.84, "density_g_per_cm3": 4.93, "volume_Å3_per_atom": 13.62, "magnetic_order": "none", "formation_energy_with_spin_orbit_eV_per_atom": -3.696, "band_gap_with_spin_orbit_eV": 5.41, "least_direct_gap_with_spin_orbit_eV": 5.45, "dimensions_of_bonding": 3, "is_polar": false, "nearest_neighbours_Å": {"Zr–F": 1.99, "Bi–F": 2.28}, "neighbours": {"Bi1 and Bi2": "8 F at 2.28 to 2.40 Å [BiF₈ triangular dodecahedron]", "Zr1, Zr3, Zr5 and Zr6": "8 F at 2.00 to 2.36 Å [ZrF₈ triangular dodecahedron]", "Zr2 and Zr4": "6 F at 1.99 to 2.05 Å [ZrF₆ octahedron, angles 85 to 95°]", "F1, F8, F10, F14, F18, F21, F24, F27 and F30": "2 Zr at 2.02 to 2.26 Å (152 to 174° apart)", "F2, F13, F17 and F29": "2 Zr (1 at 2.00 to 2.04 and 1 at 2.28 to 2.36 Å) (152° apart)", "F3": "2 Zr at 2.10 and 2.20 Å (178° apart)", "F4, F5, F6, F7, F9, F11, F12, F15, F16, F19, F20, F22, F23, F25, F26 and F28": "1 Zr at 1.99 to 2.07 Å and 1 Bi at 2.28 to 2.40 Å (Zr–F–Bi 147 to 179°)"}, "lowest_mixture_of_other_formulas": [{"formula": "ZrF4", "space_group": "P2_1/c", "share_of_atoms": 0.789, "formation_energy_eV_per_atom": -4.045, "structure_is_from": "the Materials Project"}, {"formula": "BiF3", "space_group": "Pnma", "share_of_atoms": 0.21, "formation_energy_eV_per_atom": -2.612, "structure_is_from": "the Materials Project"}], "energy_above_that_mixture_meV_per_atom": 13}, "structure": {"cell": {"a": 8.157, "b": 8.174, "c": 16.361, "alpha": 100.04, "beta": 99.96, "gamma": 99.88}, "sites": [["Bi", "2i", 0.1772, 0.3238, 0.3739], ["Bi", "2i", 0.3166, 0.7506, 0.0876], ["Zr", "2i", 0.1799, 0.3233, 0.8717], ["Zr", "2i", 0.2427, 0.2503, 0.1208], ["Zr", "2i", 0.2458, 0.8258, 0.3405], ["Zr", "2i", 0.2546, 0.2523, 0.6258], ["Zr", "2i", 0.257, 0.8219, 0.8366], ["Zr", "2i", 0.3264, 0.7561, 0.5876], ["F", "2i", 0.0019, 0.7785, 0.3881], ["F", "2i", 0.0127, 0.7712, 0.8886], ["F", "2i", 0.0289, 0.746, 0.2311], ["F", "2i", 0.0281, 0.6779, 0.0752], ["F", "2i", 0.054, 0.7616, 0.7387], ["F", "2i", 0.07, 0.6943, 0.5725], ["F", "2i", 0.143, 0.0319, 0.3361], ["F", "2i", 0.1592, 0.056, 0.8446], ["F", "2i", 0.1807, 0.5699, 0.3214], ["F", "2i", 0.1944, 0.5536, 0.8226], ["F", "2i", 0.2002, 0.9984, 0.1058], ["F", "2i", 0.2282, 0.2117, 0.5001], ["F", "2i", 0.2333, 0.229, 0.9951], ["F", "2i", 0.236, 0.9972, 0.6167], ["F", "2i", 0.2492, 0.5307, 0.9724], ["F", "2i", 0.2582, 0.5528, 0.4866], ["F", "2i", 0.2686, 0.5017, 0.6368], ["F", "2i", 0.278, 0.274, 0.7527], ["F", "2i", 0.2653, 0.5028, 0.1416], ["F", "2i", 0.2793, 0.2699, 0.2466], ["F", "2i", 0.3094, 0.8527, 0.4737], ["F", "2i", 0.3205, 0.8626, 0.9646], ["F", "2i", 0.3438, 0.83, 0.2365], ["F", "2i", 0.3519, 0.8046, 0.7191], ["F", "2i", 0.4367, 0.3542, 0.9034], ["F", "2i", 0.4562, 0.0207, 0.8596], ["F", "2i", 0.459, 0.0395, 0.3829], ["F", "2i", 0.4666, 0.3522, 0.4064], ["F", "2i", 0.4911, 0.7256, 0.3647], ["F", "2i", 0.4988, 0.7245, 0.8617]], "relaxed_in": "r²SCAN", "before_relaxation": {"source": "a calculated one from the Materials Project", "space_group": "P-1", "cell": {"a": 8.293, "b": 8.302, "c": 16.608, "alpha": 100.26, "beta": 100.06, "gamma": 100.03}, "sites": [["Bi", "2i", 0.1789, 0.3241, 0.3747], ["Bi", "2i", 0.3204, 0.7492, 0.0883], ["Zr", "2i", 0.1759, 0.3222, 0.872], ["Zr", "2i", 0.2475, 0.2495, 0.1221], ["Zr", "2i", 0.2487, 0.8253, 0.3401], ["Zr", "2i", 0.2518, 0.2531, 0.6262], ["Zr", "2i", 0.2529, 0.8218, 0.8366], ["Zr", "2i", 0.3248, 0.7575, 0.5877], ["F", "2i", 0.0037, 0.7784, 0.3872], ["F", "2i", 0.0067, 0.7753, 0.8874], ["F", "2i", 0.0322, 0.7457, 0.2314], ["F", "2i", 0.0338, 0.6817, 0.0763], ["F", "2i", 0.0506, 0.7588, 0.7383], ["F", "2i", 0.0696, 0.6932, 0.575], ["F", "2i", 0.1491, 0.0335, 0.3376], ["F", "2i", 0.1556, 0.056, 0.8441], ["F", "2i", 0.1845, 0.57, 0.3233], ["F", "2i", 0.1905, 0.5546, 0.8251], ["F", "2i", 0.2123, 0.9981, 0.1085], ["F", "2i", 0.2225, 0.2152, 0.5004], ["F", "2i", 0.2282, 0.2254, 0.9959], ["F", "2i", 0.2326, 0.9976, 0.6143], ["F", "2i", 0.2454, 0.5266, 0.9742], ["F", "2i", 0.2551, 0.552, 0.4875], ["F", "2i", 0.2729, 0.503, 0.6384], ["F", "2i", 0.2737, 0.2758, 0.7531], ["F", "2i", 0.2737, 0.5025, 0.1413], ["F", "2i", 0.281, 0.2737, 0.2481], ["F", "2i", 0.3108, 0.8508, 0.473], ["F", "2i", 0.3139, 0.8546, 0.9645], ["F", "2i", 0.3459, 0.8268, 0.2354], ["F", "2i", 0.3479, 0.8084, 0.7193], ["F", "2i", 0.4324, 0.3512, 0.9044], ["F", "2i", 0.4519, 0.022, 0.8627], ["F", "2i", 0.463, 0.0358, 0.382], ["F", "2i", 0.466, 0.3463, 0.4075], ["F", "2i", 0.4949, 0.7254, 0.3638], ["F", "2i", 0.4947, 0.7252, 0.8602]]}}, "notes_on_the_results": {"notes": ["Through its 8 F, each Bi shares corners with 8 Zr. Through their 8 F, Zr1, Zr3, Zr5 and Zr6 each share corners with 3 Bi and 5 Zr. Through its 6 F, Zr2 shares corners with 3 Bi and 3 Zr (Zr–F–Zr 152 to 153°). Through its 6 F, Zr4 shares corners with 1 Bi and 5 Zr (Zr–F–Zr 152 to 153°).", "Another structure of this formula, one from the Materials Project in space group C2/c, lies 3 meV per atom above the crystal, which counts as a tie, and has nearly the same volume.", "No moments survive from a start with parallel spins.", "The band gap is indirect, from the zone-boundary point k = (0.5, −0.5, 0) to the zone-boundary point k = (0.5, 0, −0.5). The least direct gap lies at the zone-boundary point k = (0.5, 0, −0.5). Here k is in the reciprocal axes of the conventional cell.", "Its band edges weren't searched for again with spin–orbit coupling, so its gap with that may be too wide."]}, "run_times": {"relaxation_and_ground_state": ["The learned potential PET-MAD, first guess at the structure, which DFT may not use (76 atoms): 25 s on 4 vCPUs (AMD EPYC).", "r²SCAN single point, 3 runs (76 atoms): from 10 s (9 k-points) to 55 s (12 k-points, spin-polarised) on 16 vCPUs, summing to 1.8 min.", "r²SCAN relaxation (76 atoms, 12 k-points, 5 steps): 27 s on 16 vCPUs (AMD EPYC).", "r²SCAN single point with band energies, 3 runs (76 atoms, 12 k-points): from 38 s (bands at 30 k-points) to 71 s (bands at 62 k-points) on 16 vCPUs (AMD EPYC), summing to 2.9 min.", "r²SCAN+SOC single point with band energies (76 atoms, 9 k-points, bands at 15 k-points): 2.0 min on 16 vCPUs (Intel Xeon).", "Together these used 1.9 vCPU-hours."]}}